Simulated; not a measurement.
{"formula": "C10H11ClO3", "space_group": "Cc", "property": "orbital make-up of the electronic states", "method": {"name": "r²SCAN+rVV10, with Löwdin's projections of the states", "program": "our DFT code", "known_error": "In our tests on 61 crystals, our DFT code and VASP agreed within 0.05 eV on a centre and 1 point on a share nine times in ten, but another choice of orbitals often changes a share by 10 to 60% of itself, and typically moves a centre by 0.1 eV, or by 0.3 for an early metal's d and 0.7 for a metal's p."}, "notes": ["Our DFT code projects the states on free atoms' orbitals, made orthogonal by Löwdin's method, and our own script averages over energy, so counts and shares are approximate.", "A shell's centre is the mean energy of the middle 80% of its filled states, over all its element's atoms, and its marks are the means around their 10% and 90% points. Its count includes its share of the bonds, so a formally empty shell has one too.", "What a shell has below the lowest energy that is counted, as in the 2s bands of N, O and F, is left out, so its count can be short.", "Energies are from the valence-band top, and states are counted down to −12 eV. A shell may have gaps between its marks, so its centre is a mean and needn't be a level. Weight in a distant band can pull a mark far out, and the centre too.", "The shares of the highest filled and the lowest empty state are means over any states that are degenerate with them. Those within 0.3 eV can differ, since a flatter band nearby can outweigh that state.", "The rest of the states lies in shells that aren't named, such as most elements' outer s, or in no orbital, as between the atoms.", "The remaining notes are on the crystal's structure and ground state.", "In a crystal of molecules, the gap in r²SCAN+rVV10 was typically 35 to 45% narrower than by G₀W₀ in our tests."], "structure": {"cell": {"a": 4.97, "b": 24.25, "c": 7.803, "beta": 105.79}, "sites": [["C", "4a", 0, 0.0791, 0], ["C", "4a", 0.0532, 0.2477, 0.5704], ["C", "4a", 0.0316, 0.1242, 0.1144], ["C", "4a", 0.1351, 0.0794, 0.8649], ["C", "4a", 0.1509, 0.4008, 0.9416], ["C", "4a", 0.1974, 0.1692, 0.0935], ["C", "4a", 0.2538, 0.4169, 0.7834], ["C", "4a", 0.2952, 0.2624, 0.1312], ["C", "4a", 0.3023, 0.1232, 0.8443], ["C", "4a", 0.3353, 0.1681, 0.9598], ["H", "4a", 0.0003, 0.3671, 0.9098], ["H", "4a", 0.1114, 0.2109, 0.5083], ["H", "4a", 0.0783, 0.4253, 0.6671], ["H", "4a", 0.1117, 0.0444, 0.7757], ["H", "4a", 0.1195, 0.2747, 0.0189], ["H", "4a", 0.2272, 0.2608, 0.6815], ["H", "4a", 0.3237, 0.3902, 0.0565], ["H", "4a", 0.331, 0.2936, 0.2352], ["H", "4a", 0.4134, 0.123, 0.7427], ["H", "4a", 0.3877, 0.4534, 0.8143], ["H", "4a", 0.3684, 0.4553, 0.5129], ["O", "4a", 0.2193, 0.2128, 0.2073], ["O", "4a", 0.4118, 0.3708, 0.7511], ["O", "4a", 0.5013, 0.2103, 0.9353], ["Cl", "4a", 0.4755, 0.0411, 0.5038]], "relaxed_in": "r²SCAN+rVV10", "starting_structure": "a measured one from the Crystallography Open Database"}, "values": {"filled_shells": {"C 2p": {"electrons_per_atom": 2.7, "centre_eV": -5.55, "lower_mark_eV": -9.2, "upper_mark_eV": -1.4}, "H 1s": {"electrons_per_atom": 0.7, "centre_eV": -5.87, "lower_mark_eV": -9.9, "upper_mark_eV": -2.9}, "O 2p": {"electrons_per_atom": 4.2, "centre_eV": -4.88, "lower_mark_eV": -8.8, "upper_mark_eV": -1.2}, "Cl 3p": {"electrons_per_atom": 5.1, "centre_eV": -3.32, "lower_mark_eV": -6.1, "upper_mark_eV": -2.3}}, "shares_within_0.3_eV_of_the_valence_band_top_percent": {"C 2p": 61, "O 2p": 34, "H 1s": 2, "the rest": 2}, "shares_within_0.3_eV_of_the_conduction_band_bottom_percent": {"C 2p": 74, "Cl 3p": 6, "O 2p": 5, "H 1s": 3, "the rest": 13}, "shares_of_the_highest_filled_state_percent": {"C 2p": 58, "O 2p": 38, "H 1s": 2, "the rest": 2}, "shares_of_the_lowest_empty_state_percent": {"C 2p": 81, "O 2p": 4, "Cl 3p": 3, "H 1s": 2, "the rest": 10}}, "ground_state": {"method": "r²SCAN+rVV10", "program": "our DFT code", "energy_above_hull_meV_per_atom": 250, "magnetic_order": "none"}, "notes_on_the_results": {"notes": ["The remaining notes are on the crystal's structure and ground state.", "Its volume ends 9% smaller than in the measured structure from which it began. The calculation leaves out thermal and zero-point expansion."]}, "run_times": {"this_property": ["Our DFT code, r²SCAN+rVV10 single point with density of states (50 atoms, 144 k-points, 1,152-point k-mesh for the density of states): 4.9 min on 16 vCPUs (Intel Xeon)."]}}